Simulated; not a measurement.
{"formula": "TlSrF3", "space_group": "R3c", "property": "band gap", "method": {"name": "HSE06, without phonons or spin–orbit coupling, but for the values that name the coupling", "program": "dft", "known_error": "In our tests on ten halides of Tl or Pb, HSE06 without spin–orbit coupling missed the measured gap by 0.3 eV on average, either way."}, "notes": ["The change that spin–orbit coupling makes to the gap is from HSE06 made self-consistent with it.", "In our tests on five halides of Tl or Pb, HSE06's gap with the coupling was 0.4 to 1.0 eV narrower than the measured one.", "Coordinates of k are in the reciprocal axes of the conventional cell."], "values": {"band_gap_eV": 5.5, "gap_type": "direct", "valence_top_at": "zone-boundary point k = (0, 0.5, 1)", "conduction_bottom_at": "zone-boundary point k = (0, 0.5, 1)", "least_direct_gap_eV": 5.5, "band_gap_with_spin_orbit_eV": 5.32, "least_direct_gap_with_spin_orbit_eV": 5.32}, "structure": {"cell": {"a": 6.616, "c": 15.908}, "sites": [["Tl", "6a", 0, 0, 0], ["Sr", "6a", 0, 0, 0.2309], ["F", "18b", 0.1044, 0.3671, 0.2951]], "relaxed_in": "r²SCAN", "starting_structure": "a calculated one from the Alexandria database"}, "ground_state": {"method": "r²SCAN", "program": "dft", "energy_above_hull_meV_per_atom": 89, "band_gap_eV": 4.79, "band_gap_with_spin_orbit_eV": 4.59, "magnetic_order": "none"}, "run_times": {"this_property": ["HSE06 single point with band energies, 2 runs (10 atoms, 3×3×3 k-mesh): 7 s (bands at 3 k-points) and 7 s (bands at 2 k-points) on 16 vCPUs (AMD EPYC).", "HSE06+SOC single point with band energies (10 atoms, 3×3×3 k-mesh, bands at 2 k-points): 1.7 min on 16 vCPUs (Intel Xeon).", "Together these used 31 vCPU-minutes."]}}